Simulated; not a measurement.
{"formula": "C20H12Cd3N2O12", "space_group": "P-1", "property": "band gap", "method": {"name": "HSE06, without phonons or spin–orbit coupling, but for the values that name the coupling", "program": "dft", "known_error": "In our tests on 150 semiconductors to which it gave 1 to 4 eV, HSE06 missed the measured gap by 0.3 eV on average, and was up to about 1 eV too narrow in ionic ones."}, "notes": ["Coordinates of k are in the reciprocal axes of the conventional cell."], "structure": {"cell": {"a": 8.072, "b": 8.022, "c": 8.332, "alpha": 73.99, "beta": 81.93, "gamma": 65.85}, "sites": [["N", "2i", 0.3452, 0.2535, 0.3224], ["H", "2i", 0.1244, 0.5721, 0.1069], ["H", "2i", 0.1391, 0.1453, 0.5576], ["H", "2i", 0.3709, 0.4556, 0.6494], ["H", "2i", 0.3964, 0.1891, 0.4384], ["H", "2i", 0.4024, 0.423, 0.0972], ["H", "2i", 0.4954, 0.4274, 0.2747], ["Cd", "1a", 0, 0, 0], ["Cd", "2i", 0.3868, 0.9907, 0.2075], ["C", "2i", 0.057, 0.5055, 0.2101], ["C", "2i", 0.0629, 0.2663, 0.462], ["C", "2i", 0.1252, 0.6666, 0.5329], ["C", "2i", 0.1327, 0.4258, 0.7814], ["C", "2i", 0.1547, 0.3494, 0.3316], ["C", "2i", 0.2163, 0.7727, 0.4038], ["C", "2i", 0.2243, 0.5114, 0.6547], ["C", "2i", 0.2377, 0.267, 0.9149], ["C", "2i", 0.3578, 0.819, 0.8198], ["C", "2i", 0.4647, 0.3378, 0.2161], ["O", "2i", 0.1443, 0.8654, 0.2648], ["O", "2i", 0.1566, 0.1795, 0.0253], ["O", "2i", 0.239, 0.7713, 0.9118], ["O", "2i", 0.3409, 0.9872, 0.7581], ["O", "2i", 0.3633, 0.7737, 0.441], ["O", "2i", 0.406, 0.2256, 0.9249]], "relaxed_in": "r²SCAN+rVV10", "starting_structure": "a measured one from the Crystallography Open Database"}, "values": {"band_gap_eV": 3.66, "gap_type": "indirect, but nearly direct", "valence_top_at": "zone-boundary point k = (0.5, 0.5, 0.5)", "conduction_bottom_at": "zone-boundary point k = (0.5, 0, 0.5)", "least_direct_gap_eV": 3.68, "least_direct_gap_at": "zone-boundary point k = (0.5, 0, 0.5)", "band_gap_with_spin_orbit_eV": 3.66}, "ground_state": {"method": "r²SCAN+rVV10", "program": "dft", "energy_above_hull_meV_per_atom": 169, "band_gap_eV": 2.86, "magnetic_order": "none"}, "notes_on_the_results": {"notes": ["Spin–orbit coupling doesn't change the gap in r²SCAN on this structure, and so is taken not to change HSE06's."]}, "run_times": {"this_property": ["HSE06 single point with band energies (49 atoms, 3×3×3 k-mesh, bands at 7 k-points): 32 s on 32 vCPUs (AMD EPYC).", "r²SCAN single point, 2 runs (49 atoms): 8 s (3×3×3 k-mesh) and 19 s (100 k-points) on 16 vCPUs (AMD EPYC).", "r²SCAN single point with band energies, 3 runs (49 atoms, 3×3×3 k-mesh): from 13 s (bands at 30 k-points) to 25 s (bands at 108 k-points) on 16 vCPUs (AMD EPYC), summing to 54 s.", "r²SCAN+SOC single point with band energies (49 atoms, 3×3×3 k-mesh, with a search for the band edges over many further k-points): 31 s on 16 vCPUs (AMD EPYC).", "Together these used 47 vCPU-minutes.", "Of these, the runs added for a study of the band edges with spin–orbit coupling (methods run: r²SCAN, r²SCAN+SOC) used 30 vCPU-minutes.", "A calculation may also rest on runs that weren't added for it."]}}